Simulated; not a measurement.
{"formula": "Pb2CoWO6", "space_group": "C2/m", "property": "surface energy and band edges", "of": {"face": "(0 0 1)", "termination": "half a plane of Co, with O at 0.95 Å beneath it as cut"}, "method": {"name": "r²SCAN+U (U = 2.3 eV on Co and 3 eV on W) on a slab", "program": "dft"}, "notes": ["The cut leaves half of one plane on each side, and a face that ends in a whole plane can have very different values.", "The cut breaks 10.9 Co–O (2.11 to 2.12 Å) and 7.3 Pb–O (2.59 Å) bonds per nm², besides 14.5 Pb–O (3.07 Å) contacts, for the two new faces together.", "In the slab, the orbitals that have a U started from the crystal's own filling. The free atoms were slightly shaken. The outer ions' other fillings weren't searched, and one may lie lower.", "The slab is bare and stoichiometric. A learned potential (PET-OMat) chose its cut and starting positions, from which r²SCAN+U relaxed it.", "The values leave out spin–orbit coupling.", "The remaining notes are on the crystal's structure and ground state.", "In our tests on oxides, the gap in r²SCAN with a U missed measured ones by 0.5 eV on average, and was about as often too wide as too narrow.", "r²SCAN+U can choose the wrong magnetic order, or give one to a crystal that really has none."], "caution": "Some of these results are doubtful; see the notes after them.", "values": {"surface_energy_J_per_m2": null, "ionisation_energy_eV": null, "electron_affinity_eV": null}, "structure": {"cell": {"a": 9.746, "b": 5.647, "c": 5.71, "beta": 125.49}, "sites": [["Pb", "4i", 0.25, 0, 0.7391], ["Co", "2a", 0, 0, 0], ["W", "2d", 0, 0.5, 0.5], ["O", "4i", 0.2623, 0, 0.2042], ["O", "8j", 0.034, 0.2596, 0.2976]], "relaxed_in": "r²SCAN+U (U = 2.3 eV on Co and 3 eV on W)", "starting_structure": "a calculated one from the Materials Project", "slab": {"atoms": 80, "thickness_A": 18.6, "surface_cell": {"a": 5.63, "b": 9.77, "gamma": 90.2}}}, "ground_state": {"method": "r²SCAN+U", "program": "dft", "energy_above_hull_meV_per_atom": 19, "magnetic_order": "antiferromagnetic"}, "notes_on_the_results": {"notes": ["The slab, or the cell that it's set against, may not have kept the crystal's state of spins and orbitals. So its figures are unreliable, and none is given as a value."], "on_the_method": {"known_error": "None applies, since it gives no value."}}, "run_times": {"this_property": ["The learned potential PET-OMat, first guess at the structure, which DFT may not use (20 atoms): 13 s on 4 vCPUs (AMD EPYC).", "The learned potential PET-OMat, screening and relaxations of candidate slabs, 4 runs: from 3.1 min (at most 96 atoms, 1 face) to 8.2 min (at most 200 atoms, 3 faces) on 16 vCPUs, summing to 20 min.", "r²SCAN+U relaxation in a fixed cell, 8 runs (spin-polarised): from 59 s (20 atoms, 72 k-points, 6 steps) to 19 min (80 atoms, 6 k-points, cell with vacuum, 16 steps) on 16 vCPUs (AMD EPYC), summing to 56 min.", "r²SCAN+U single point, 9 runs (spin-polarised): from 15 s (20 atoms, 72 k-points) to 3.6 min (120 atoms, 8 k-points, cell with vacuum) on 16 vCPUs (AMD EPYC), summing to 13 min.", "r²SCAN+U single point with band energies (120 atoms, 8 k-points, bands at 22 k-points, spin-polarised, cell with vacuum): 11 min on 16 vCPUs (AMD EPYC).", "r²SCAN+U single point with band energies (20 atoms, 30 k-points, bands at 1 k-point, spin-polarised): 23 s on 4 vCPUs (AMD EPYC).", "HSE06 single point with band energies (20 atoms, 30 k-points, bands at 3 k-points, spin-polarised): 90 s on 16 vCPUs (AMD EPYC).", "HSE06 single point, with its SCF unconverged (80 atoms, 3 k-points, spin-polarised, cell with vacuum): 8.9 min on 32 vCPUs (AMD EPYC).", "HSE06 single point (80 atoms, 3 k-points, spin-polarised, cell with vacuum): 3.1 h on 32 vCPUs (AMD EPYC).", "Together these used 132 vCPU-hours.", "These runs were for 4 cuts of its faces together."]}}